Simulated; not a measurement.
{"formula": "Cd", "space_group": "P6_3/mmc", "property": "relaxed structure and ground state", "method": {"name": "AM05", "program": "VASP 6.6.1", "in_general": "The crystal is relaxed with density functional theory in VASP, a plane-wave PAW code, using AM05, a GGA functional, with spin. DFT starts from a learned potential's guess (PET-MAD or PET-OMat) where that lies near the starting structure, and from the starting structure too where the guess goes far. A few collinear magnetic orders are tried wherever a moment survives, and the relaxation keeps the starting symmetry unless such an order lowers it. All this is at 0 K, for perfectly ordered crystals, without zero-point energy, spin–orbit coupling, a Hubbard U or long-range dispersion forces. VASP gives the energies, forces and stresses, and our own optimiser moves the atoms and the cell, with the stress corrected for the finite cutoff."}, "values": {"volume_Å3_per_atom": 21.12, "density_g_per_cm3": 8.84, "formation_energy_eV_per_atom": 0.0, "band_gap_eV": 0.0, "magnetic_order": "none"}, "structure": {"cell": {"a": 2.946, "c": 5.62}, "sites": [["Cd", "2c", "1/3", "2/3", 0.25]], "relaxed_in": "AM05", "starting_structure": "a measured one from the Crystallography Open Database", "before_relaxation": {"space_group": "P6_3/mmc", "cell": {"a": 2.979, "c": 5.618}, "sites": [["Cd", "2c", "1/3", "2/3", 0.25]]}}, "measured": ["Measured at an unlisted temperature: a = 2.979 Å and c = 5.618 Å (Wyckoff, Crystal Structures, volume 1, 1963; COD 9008490). The relaxed volume is 2.2% smaller."], "notes_on_the_results": {"notes": ["Relaxed Cd: space group P6_3/mmc, 2 atoms in the primitive cell, 21.12 Å³ per atom, 8.84 g/cm³", "Neighbours: Cd has 12 Cd (6 at 2.95 and 6 at 3.28 Å) [anticuboctahedron].", "Formation energy: 0.000 eV per atom, from hcp Cd (space group P6_3/mmc).", "Magnetism: no moments. No lower state came from starting with parallel spins.", "Band gap (AM05): none, so it is a metal. The density of states at the Fermi level, averaged over about 0.1 eV, is 0.21 per eV per atom."]}, "run_times": {"this_calculation": ["VASP, AM05 single point, 3 runs (2 atoms, light settings): from 10 s (1,183 k-points) to 17 s (1,183 k-points, spin-polarised) on 16 vCPUs (AMD EPYC), summing to 39 s.", "The learned potential PET-OMat, finite-difference Hessian to precondition DFT's relaxation, 3 runs (2 atoms): 7 to 8 s each on 4 vCPUs (Intel Xeon), summing to 23 s.", "VASP, AM05 relaxation, 3 runs (2 atoms): from 51 s (1,352 k-points, 6 steps) to 97 s (1,372 k-points, 9 steps) on 16 vCPUs (AMD EPYC), summing to 3.7 min.", "VASP, AM05 single point with band energies (2 atoms, 1,183 k-points, bands at 222 k-points): 17 s on 16 vCPUs (Intel Xeon).", "Together these used 75 vCPU-minutes."]}}